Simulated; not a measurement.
{"formula": "LiGaSiO4", "space_group": "R3", "property": "large polarons", "method": {"name": "r²SCAN, by Fröhlich's model and Feynman's solution of it, from the band masses, the Born charges and the vibrations at Γ", "program": "dft", "known_error": "In our tests on six simple semiconductors and halides, the electrons' coupling lay within 20% of the value that follows from measurements in five (listed by Devreese, arXiv:cond-mat/0004497) and was half of it in CuCl (whose measured phonon we took from memory), and holes, edges of d or f bands and compounds of Pb, Bi or Po weren't tested."}, "notes": ["Masses are in electron masses, at the polar phonons' energy from each band edge, and α is the Fröhlich coupling. The model leaves out short-range forces, which can trap a carrier whatever its α.", "The remaining notes are on the crystal's structure and ground state.", "The gap in r²SCAN is typically 20 to 30% too narrow, by our tests."], "structure": {"cell": {"a": 13.642, "c": 9.082}, "sites": [["Li", "9b", 0.0168, 0.2069, 0], ["Li", "9b", 0.143, 0.6881, 0.1639], ["Ga", "9b", 0.0194, 0.2152, 0.3319], ["Ga", "9b", 0.1376, 0.6805, 0.4985], ["Si", "9b", 0.0126, 0.2099, 0.6666], ["Si", "9b", 0.1373, 0.6833, 0.833], ["O", "9b", 0.0016, 0.3235, 0.6655], ["O", "9b", 0.0123, 0.6714, 0.8334], ["O", "9b", 0.0733, 0.2034, 0.5141], ["O", "9b", 0.0818, 0.207, 0.81], ["O", "9b", 0.1038, 0.2149, 0.1759], ["O", "9b", 0.2024, 0.7394, 0.678], ["O", "9b", 0.2109, 0.7576, 0.974], ["O", "9b", 0.2173, 0.7682, 0.342]], "relaxed_in": "r²SCAN", "starting_structure": "a measured one from the Crystallography Open Database"}, "values": {"electron_frohlich_coupling": 1.89, "electron_polaron_binding_meV": 154, "electron_polaron_mass_m_e": 0.7, "hole_frohlich_coupling": null, "hole_polaron_binding_meV": null, "hole_polaron_mass_m_e": null, "mean_longitudinal_polar_phonon_meV": 80}, "ground_state": {"method": "r²SCAN", "program": "dft", "energy_above_hull_meV_per_atom": 0, "magnetic_order": "none"}, "notes_on_the_results": {"notes": ["ε∞ is 2.68 and ε₀ is 5.74, and 1/ε∞ − 1/ε₀, as a mean over directions, is 0.199. The longitudinal polar modes that screen most lie between 35 and 131 meV. One mean stands for them only roughly.", "Electrons, at Γ: the conductivity mass is 0.49, and α uses ⟨√m⟩² = 0.49. Summed over the polar modes, α is 1.89, and with a mean phonon of 80 meV the length √(ħ/2mω) is 9.9 Å. The polaron is bound by 154 meV, and its mass is 0.70.", "Holes, at Γ: the conductivity mass is 8.1, and α uses ⟨√m⟩² = 12. Summed over the polar modes, α is 9.21, and with a mean phonon of 80 meV the length √(ħ/2mω) is 2.0 Å. The polaron is bound by 946 meV, and its mass is 640. By direction and band, the masses run from about 8.1 to 44 or more, so one mass stands for them only roughly. The polaron's binding and mass are unsure, since so strongly coupled a carrier may well trap itself and hop, which a large polaron's model doesn't describe. None of these numbers for the holes counts as a value, since their band is so far from a parabola that the fitted conductivity mass may be far too light."]}, "run_times": {"this_property": ["r²SCAN DFPT Γ-point phonons, permittivity and Born charges with their ground state (42 atoms, 3×3×3 k-mesh, further k-points of its own for the field's response): 2.8 min on 16 vCPUs (Intel Xeon).", "r²SCAN single point with band energies (42 atoms, 3×3×3 k-mesh, bands at 77 k-points): 60 s on 16 vCPUs (Intel Xeon).", "Together these used 60 vCPU-minutes."]}}